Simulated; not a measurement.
{"formula": "La4CTe", "space_group": "C2/c", "property": "orbital make-up of the electronic states", "method": {"name": "r²SCAN, with Löwdin's projections of the states", "program": "our DFT code", "known_error": "In our tests on 61 crystals, our DFT code and VASP agreed within 0.05 eV on a centre and 1 point on a share nine times in ten, but another choice of orbitals often changes a share by 10 to 60% of itself, and typically moves a centre by 0.1 eV, or by 0.3 for an early metal's d and 0.7 for a metal's p."}, "notes": ["Our DFT code projects the states on free atoms' orbitals, made orthogonal by Löwdin's method, and our own script averages over energy, so counts and shares are approximate.", "A shell's centre is the mean energy of the middle 80% of its filled states, over all its element's atoms, and its marks are the means around their 10% and 90% points. Its count includes its share of the bonds, so a formally empty shell has one too.", "Energies are from the Fermi level, and states are counted down to −12 eV, or −17 for La 5d, C 2p, Te 5s and Te 5p. A shell may have gaps between its marks, so its centre is a mean and needn't be a level. Weight in a distant band can pull a mark far out, and the centre too.", "Densities of states are of both spins, and are converged to about 5%, except beside narrow peaks and in dips. Those at the Fermi level are averaged over about 0.1 eV, so beside a steep edge they take in its tail.", "The rest of the states lies in shells that aren't named, such as most elements' outer s, or in no orbital, as between the atoms. Most metals' empty p shells aren't projected on, so their neighbours' counts and shares take in part of that weight.", "The d shell of La is wide enough to take in part of the neighbours' states, so its weight in the filled states and at the Fermi level can be too high.", "The f shell of La is empty in the free atom, so its count is mixed in from other states, and its weight in the filled states and at the Fermi level depends much on the projection.", "These states are calculated without spin–orbit coupling, which would split Te 5p."], "caution": "The crystal's structure or ground state is in some doubt; see the notes after the results.", "structure": {"cell": {"a": 8.762, "b": 14.943, "c": 6.714, "beta": 121.65}, "sites": [["La", "8f", 0.1243, 0.2022, 0.1528], ["La", "8f", 0.2119, 0.0486, 0.7004], ["C", "4e", 0, 0.0646, 0.25], ["Te", "4e", 0, 0.6165, 0.25]], "relaxed_in": "r²SCAN", "starting_structure": "a calculated one from the Alexandria database"}, "values": {"filled_shells": {"La 5d": {"electrons_per_atom": 2.2, "centre_eV": null, "lower_mark_eV": null, "upper_mark_eV": -0.3}, "La 4f": {"electrons_per_atom": 0.2, "centre_eV": -1.55, "lower_mark_eV": -4.7, "upper_mark_eV": -0.2}, "C 2p": {"electrons_per_atom": 3.0, "centre_eV": -2.03, "lower_mark_eV": -2.6, "upper_mark_eV": -1.4}, "Te 5s": {"electrons_per_atom": 1.6, "centre_eV": -12.05, "lower_mark_eV": -12.1, "upper_mark_eV": -11.9}, "Te 5p": {"electrons_per_atom": 4.4, "centre_eV": -3.92, "lower_mark_eV": null, "upper_mark_eV": -2.9}}, "states_at_the_fermi_level_per_eV_per_atom": 0.71, "mean_states_per_eV_per_atom_in_ranges_from_the_fermi_level": {"−1.5 to 0 eV": 0.67, "−0.3 to 0 eV": 0.7, "0 to 0.3 eV": 0.75, "0 to 1.5 eV": 1.13}, "shares_at_the_fermi_level_percent": {"La 5d": 76, "La 4f": 7, "C 2p": 3, "Te 5p": 2, "the rest": 12}, "states_at_the_fermi_level_per_eV_per_atom_of_its_element": {"La 5d": 0.8, "La 4f": 0.073, "C 2p": 0.13, "Te 5s": 0.016, "Te 5p": 0.064}}, "ground_state": {"method": "r²SCAN", "program": "our DFT code", "energy_above_hull_meV_per_atom": 66, "magnetic_order": "ferromagnetic", "kind_of_order_is_decided_in_this_method": false}, "notes_on_the_results": {"notes": ["Part of La 5d lies far down, among the s bands, which pull its lower mark down to −6.2 eV, and can pull its centre too, which comes out at −1.66 eV, so neither is given as a value.", "Part of Te 5p lies far down, among the s bands, which pull its lower mark down to −4.3 eV, so that isn't given as a value.", "Within 1.5 eV of the Fermi level the density of states, per eV and atom and averaged over about 0.1 eV, is highest (1.73) at the upper end of that range. Within 1.5 eV of the Fermi level it is lowest (0.26) at −1.35 eV.", "The remaining notes are on the crystal's structure and ground state.", "The magnetic order is undecided, since a rougher run with opposed spins, which are slight within the atomic spheres, ended near or below parallel spins and wasn't followed up. DFT often gives a metal weak moments that the real one lacks, so this one's may not be real."]}, "run_times": {"this_property": ["Our DFT code, r²SCAN single point with density of states (12 atoms, 6×6×6 k-mesh, 11×11×11 k-mesh for the density of states, spin-polarised): 4.3 min on 16 vCPUs (AMD EPYC)."]}}